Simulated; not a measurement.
{"formula": "La2Se2S", "space_group": "Ibam", "property": "band gap", "method": {"name": "HSE06, without phonons or spin–orbit coupling, but for the values that name the coupling", "program": "dft", "known_error": "In our tests on 27 semiconductors to which it gave under 1 eV, HSE06 missed the measured gap by 0.2 eV on average."}, "notes": ["Coordinates of k are in the reciprocal axes of the conventional cell."], "structure": {"cell": {"a": 7.81, "b": 11.611, "c": 6.4}, "sites": [["La", "8j", 0.248, 0.1109, 0], ["Se", "8j", 0.1367, 0.3566, 0], ["S", "4a", 0, 0, 0.25]], "relaxed_in": "r²SCAN+rVV10", "starting_structure": "a calculated one from the Alexandria database"}, "values": {"band_gap_eV": 0.96, "gap_type": "indirect, but nearly direct", "valence_top_at": "Γ", "conduction_bottom_at": "zone-boundary point k = (0, 1, 0)", "least_direct_gap_eV": 0.99, "least_direct_gap_at": "zone-boundary point k = (0, 1, 0)", "band_gap_with_spin_orbit_eV": 0.95}, "ground_state": {"method": "r²SCAN+rVV10", "program": "dft", "energy_above_hull_meV_per_atom": 102, "band_gap_eV": 0.59, "magnetic_order": "none"}, "notes_on_the_results": {"notes": ["The gap with spin–orbit coupling is HSE06's, less the 0.01 eV that the coupling takes from the gap in r²SCAN on this structure."]}, "run_times": {"this_property": ["HSE06 single point with band energies (10 atoms, 75 k-points, bands at 3 k-points): 30 s on 16 vCPUs (Intel Xeon).", "r²SCAN single point, 2 runs (10 atoms): 12 s (32 k-points) and 27 s (144 k-points) on 4 vCPUs (Intel Xeon).", "r²SCAN single point with band energies (10 atoms, 72 k-points, bands at 122 k-points): 13 s on 16 vCPUs (Intel Xeon).", "r²SCAN single point with band energies (10 atoms, 72 k-points, bands at 27 k-points): 26 s on 4 vCPUs (Intel Xeon).", "r²SCAN+SOC single point with band energies (10 atoms, 72 k-points, with a search for the band edges over many further k-points): 21 s on 16 vCPUs (Intel Xeon).", "Together these used 21 vCPU-minutes.", "Of these, the runs added for a study of the band edges with spin–orbit coupling (methods run: r²SCAN, r²SCAN+SOC) used 13 vCPU-minutes.", "A calculation may also rest on runs that weren't added for it."]}}